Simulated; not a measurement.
{"formula": "Cu10Te4S13", "space_group": "Cm", "property": "point defect", "of": {"defect": "Pm on Te's site", "site": ["Te", "2a", 0.2112, 0, 0.5283]}, "method": {"name": "r²SCAN supercell at one k-point, searched from several starting structures in PBEsol, corrected for its size, and set against HSE06's band edges, with the 4f electrons of Pm held in the core, as many as Pm³⁺ has", "program": "VASP 6.6.1, with our DFT code for the band edges and the permittivity, and pydefect 0.10.1 for the correction", "known_error": "This sort of defect wasn't checked systematically, but donors' levels deeper than 0.1 eV were 0.4 eV from measured ones on average, and anion vacancies' 0.6 eV; any level at which the 4f shell of Pm gains or loses an electron is missing, and so is any charge that needs one; formation energies were 0.5 eV off for Schottky and Frenkel pairs, nearly all in halides, and a like calculation of neutral oxygen vacancies was 0.8 eV off."}, "notes": ["The remaining notes are on the crystal's structure and ground state.", "r²SCAN puts Cu's and Ag's filled d levels too high, so such a compound's gap is typically 0.6 to 1.1 eV too narrow, and can close."], "caution": "Some of these results are doubtful; see the notes after them.", "values": {"host_band_gap_eV": 1.25, "stable_charges": [1, -1], "transition_levels": [{"charges": "+1/-1", "above_valence_band_eV": 0.5, "below_conduction_band_eV": 0.75}], "formation_energy_with_fermi_level_at_valence_band_top_eV": {"+2": 1.83, "+1": 1.52, "0": 2.32, "-1": 2.52}, "formation_energy_with_fermi_level_in_mid_gap_eV": 1.9, "growth_for_these_energies": {"favours_the_defect": "most", "chemical_potentials_from_elements_at_0_K_eV": {"Pm": -6.09, "Te": 0.0}, "in_equilibrium_with": ["the phases into which the crystal would decompose, in its place", "elemental S", "elemental Te", "solid PmS₂ from the Materials Project"]}}, "structure": {"cell": {"a": 10.142, "b": 14.619, "c": 8.914, "beta": 124.49}, "sites": [["Cu", "2a", 0, 0, 0], ["Cu", "2a", 0.4311, 0, 0.9897], ["Cu", "4b", 0.0952, 0.3742, 0.7456], ["Cu", "4b", 0.2147, 0.2545, 0.4976], ["Cu", "4b", 0.3305, 0.1098, 0.2265], ["Cu", "4b", 0.3356, 0.3747, 0.2451], ["Te", "2a", 0.2112, 0, 0.5283], ["Te", "2a", 0.6991, 0, 0.4696], ["Te", "4b", 0.4698, 0.2646, 0.9831], ["S", "2a", 0.2286, 0, 0.02], ["S", "2a", 0.7419, 0, 0.7711], ["S", "2a", 0.9631, 0, 0.2229], ["S", "4b", 0.0781, 0.3867, 0.9921], ["S", "4b", 0.1995, 0.2363, 0.7438], ["S", "4b", 0.3419, 0.1263, 0.4807], ["S", "4b", 0.3693, 0.3747, 0.5203], ["S", "4b", 0.453, 0.2401, 0.2453]], "relaxed_in": "r²SCAN", "starting_structure": "a calculated one from the Open Quantum Materials Database"}, "ground_state": {"method": "r²SCAN", "program": "our DFT code", "energy_above_hull_meV_per_atom": 19, "magnetic_order": "none"}, "notes_on_the_results": {"notes": ["Charges from +3 to −1 were calculated, in a supercell of 54 atoms whose images lie 10.1 Å apart. There, at one mean-value k-point, away from Γ, VASP relaxed 21 defect structures with PBEsol, and then, with r²SCAN, the best at each charge that the defect held. A relaxation stops, often at its first step in the second functional, once it is predicted to gain under 4 meV more in the first or 8 meV in the second, and that gain is counted. One that runs out of steps may have up to 50 meV left. The size correction (after Kumagai and Oba) uses a static permittivity of 12.5 to 13.7 by axis. Of three sites it is on the one that is lowest at a charge of −1, by 0.27 and 0.36 eV in PBEsol. Its other charges were started only there, and on another site its levels may differ.", "Aligned by the mean electrostatic potential, HSE06's valence-band top lies 0.63 eV below r²SCAN's, and its conduction-band bottom 0.03 eV above r²SCAN's, whose gap is 0.58 eV with the supercell's settings. These values leave out spin–orbit coupling, which narrows the ground state's gap by 0.02 eV. Unless it is said below, a deep level stays put while those edges move, so its depth changes by that edge's shift.", "The level (+1/−1) takes more than one electron at once (negative U), and there the charge 0 lies 0.30 eV higher.", "At a charge of −1, it has 3 S at 2.64 to 2.69 Å, where Te had 3 S at 2.45 Å, and lies 0.5 Å off the site. At a charge of +1, it has 5 S at 2.66 to 3.08 Å, where Te had 3 S at 2.45 Å, and lies 1.1 Å off the site, and 2 S atoms have moved 0.7 to 0.8 Å off their sites, and two S have formed a bond of 2.17 Å.", "These energies put the crystal 19 meV per atom above its competing phases of other formulas, which is within the functional's error, so it is taken as level with them, which narrows the chemical potentials' range or fixes them.", "The following capture's numbers are only for information, and aren't settled, since its level may in truth be shallow. At a charge of 0 the defect can capture an electron from the conduction-band bottom, which frees 1.05 eV. The atoms then move, by 2.8 amu^½ Å in mass-weighted distance, and give 0.08 eV to phonons, so the emission peaks at 0.97 eV. They relax too little within the cell for the phonons' energy to be told from noise, but by a classical estimate the band is 0.15 eV wide at half its height at 300 K. As it came, that energy is 17 meV, for a Huang–Rhys factor of 4.6, which is only for information. The two states' parabolas cross 2.9 eV up, which is the classical barrier to capture without light. Any error in HSE06's gap passes into these energies. This capture is at the level (0/−1), 0.20 eV above the valence-band top and 1.05 eV below the conduction-band bottom. That isn't among the levels above, since the state at a charge of 0 misses being stable by 0.30 eV where it comes nearest. In that state, with one unpaired electron and 60% of the atoms' spin on six Cu and two S, it has 3 S at 2.64 to 2.76 Å, where Te had 3 S at 2.45 Å, and lies 0.7 Å off the site.", "The 4f electrons of Pm are held in the core, so any band edge, level or trapping that they would bring is left out. Not every starting structure settled in the search for a distortion that traps a hole at a charge of −1, so a lower state at a charge of 0 may have been missed.", "With the Fermi level at the valence-band top, the formation energy is 3.14 eV at a charge of +3. By these runs that charge is never stable, and in a larger cell the defect may not keep it.", "At a charge of +2, where it isn't stable, the last carriers may be the band's own, which only so small a cell holds near the defect. This Pm has no valence electron left to give once the defect's charge is −1, so at +1 the further holes are on the host's atoms. Only the nearest neighbours are listed, so longer bonds may be left out."]}, "run_times": {"this_property": ["Our DFT code, HSE06 single point with band energies (27 atoms, 3×3×3 k-mesh, bands at 5 k-points): 6.3 min on 32 vCPUs (AMD EPYC).", "Our DFT code, r²SCAN single point with band energies (27 atoms, 32 k-points, bands at 4 k-points): 13 s on 16 vCPUs (AMD EPYC).", "Our DFT code, r²SCAN DFPT Γ-point phonons, permittivity and Born charges with their ground state (27 atoms, 45 k-points, 135-point k-mesh for the density and further k-points of its own for the field's response): 14 min on 16 vCPUs (AMD EPYC).", "pydefect, finite-size charge corrections, 25 runs: 2 to 3 s each on 4 vCPUs (AMD EPYC), summing to 66 s.", "Its runs, timed or not, include those on the perfect crystal, and any on an element, but not those behind its hull of competing phases."]}}